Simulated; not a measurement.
{"formula": "ScZr2", "space_group": "C2/m", "property": "relaxed structure and formation energy", "method": {"name": "r²SCAN", "program": "dft", "known_error": "On alloys and other crystals with few anions or none in our tests, it missed measured formation enthalpies by 0.05 eV per atom and volumes by 1.5% on average. Its competing phases and elements may have used any of our builds. Put on one zero, their energies agreed within 0.13 meV per atom in nine of ten, but about one magnetic run in fifty ended in another state."}, "notes": ["A learned potential took the relaxation's first steps, and DFT finished it. No distortion of lower symmetry was looked for, except any that an order of spins or orbitals brings, so the crystal may be unstable against one.", "The hull is built from a list of measured and predicted phases of these elements, in the same method. Most of those were relaxed by a learned potential and then loosely by DFT, which in a few left the potential's cell as it was.", "In our tests the cohesive energies of 22 transition metals missed by 0.4 eV per atom on average, and a compound carries its elements' errors in proportion.", "The states at the Fermi level are averaged over about 0.1 eV.", "A label such as Zr1 counts that element's sites, in the structure's order.", "The formation energy is relative to hcp Sc (ferromagnetic in r²SCAN, unlike the real metal; the moments lower that metal by about 40 meV per Sc atom) and ω-Zr (lower in r²SCAN than its usual form)."], "values": {"formation_energy_eV_per_atom": 0.002, "energy_above_hull_meV_per_atom": 17, "cohesive_energy_eV_per_atom": 5.13, "band_gap_eV": 0.0, "states_at_fermi_level_per_eV_per_atom": 0.87, "unenhanced_sommerfeld_coefficient_mJ_per_K2_per_mol_of_atoms": 2.06, "density_g_per_cm3": 5.3, "volume_Å3_per_atom": 23.73, "magnetic_order": "none", "dimensions_of_bonding": 3, "is_polar": false, "nearest_neighbours_Å": {"Sc–Sc": 3.1, "Zr–Zr": 3.16}, "neighbours": {"Sc": "5 Sc (1 at 3.10, 2 at 3.20 and 2 at 3.25 Å) and 7 Zr at 3.18 to 3.36 Å [anticuboctahedron]", "Zr1": "9 Zr at 3.16 to 3.25 Å and 3 Sc (1 at 3.18 and 2 at 3.36 Å) [anticuboctahedron]", "Zr2": "8 Zr at 3.16 to 3.25 Å and 4 Sc (2 at 3.19 and 2 at 3.27 Å) [anticuboctahedron]"}, "lowest_mixture_of_other_formulas": [{"formula": "ScZr8", "space_group": "P6/mmm", "share_of_atoms": 0.75, "formation_energy_eV_per_atom": -0.02, "structure_is_by_analogy": true}, {"formula": "Sc", "share_of_atoms": 0.25}], "energy_above_that_mixture_meV_per_atom": 17}, "structure": {"cell": {"a": 11.665, "b": 3.247, "c": 7.716, "beta": 102.99}, "sites": [["Sc", "4i", 0.1355, 0, 0.0211], ["Zr", "4i", 0.1912, 0, 0.6365], ["Zr", "4i", 0.4676, 0, 0.6916]], "relaxed_in": "r²SCAN", "before_relaxation": {"source": "a calculated one from the Alexandria database", "space_group": "C2/m", "cell": {"a": 11.677, "b": 3.231, "c": 7.699, "beta": 103.44}, "sites": [["Sc", "4i", 0.1359, 0, 0.0223], ["Zr", "4i", 0.1913, 0, 0.6362], ["Zr", "4i", 0.4684, 0, 0.6929]]}}, "notes_on_the_results": {"notes": ["Another structure of this formula, one from OQMD in space group Cmcm, lies 9 meV per atom below the crystal. That structure has a formation energy of −0.007 eV per atom and 23.7 Å³ per atom, and is listed with 6 atoms in its primitive cell. On its own mesh of k-points, that structure's gap is zero in r²SCAN.", "No lower state came from starting with parallel or opposed spins."]}, "run_times": {"relaxation_and_ground_state": ["The learned potential PET-MAD, first guess at the structure, which DFT may not use (6 atoms): 7 s on 4 vCPUs (AMD EPYC).", "r²SCAN single point, 13 runs (6 atoms): from 8 s to 35 s (both of those: 240 k-points, spin-polarised, light settings) on 4 vCPUs, summing to 4.6 min.", "r²SCAN single point, 5 runs: from 10 s (6 atoms, 750 k-points) to 28 s (12 atoms, 120 k-points, spin-polarised, light settings) on 16 vCPUs, summing to 79 s.", "r²SCAN relaxation (6 atoms, 288 k-points, 6 steps): 11 s on 16 vCPUs (Intel Xeon).", "r²SCAN single point with band energies (6 atoms, 400 k-points, bands at 447 k-points): 10 s on 16 vCPUs (Intel Xeon).", "Together these used 46 vCPU-minutes."]}}